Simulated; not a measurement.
{"formula": "Mg5Pd2Pt", "space_group": "Pbam", "property": "Bader charges", "method": {"name": "r²SCAN, with Bader's analysis of the density", "program": "our DFT code", "known_error": "In our tests on over 100 crystals, our DFT code's and VASP's mean charges of an element differed by 0.01 e in the median, and by about 0.3 e at most, in perchlorates, where our DFT code's match a calculation with all the electrons."}, "notes": ["Sites are numbered by element in the order of the structure's list, and are given only where an element's atoms differ by 0.05 e or more.", "A Bader charge is not an oxidation state: in a salt it's usually smaller, and in an alloy it also counts how the atoms share the space.", "Our own script averages the atoms' charges, and gives any maximum of the density on a bond between two like atoms of a non-metal or metalloid to those atoms.", "Electrons between the atoms, as in an electride, count as an atom's unless the density has a maximum there.", "The values leave out spin–orbit coupling."], "values": {"mean_charges_e": {"Mg": 1.54, "Pd": -2.33, "Pt": -3.02}, "charges_of_unlike_sites_e": {"Mg1": 1.56, "Mg2": 1.5, "Mg3": 1.56}, "mean_basin_volumes_Å3": {"Mg": 6.1, "Pd": 33.7, "Pt": 37.1}}, "structure": {"cell": {"a": 5.61, "b": 10.991, "c": 4.388}, "sites": [["Mg", "2a", 0, 0, 0], ["Mg", "4g", 0.1093, 0.2663, 0], ["Mg", "4h", 0.1755, 0.6067, 0.5], ["Pd", "4h", 0.1653, 0.8615, 0.5], ["Pt", "2c", 0, 0.5, 0]], "relaxed_in": "r²SCAN", "starting_structure": "a calculated one from the Alexandria database"}, "ground_state": {"method": "r²SCAN", "program": "our DFT code", "energy_above_hull_meV_per_atom": 48, "magnetic_order": "none"}, "run_times": {"this_property": ["Our DFT code, r²SCAN single point with Bader charges (16 atoms, 336 k-points): 16 s on 16 vCPUs (AMD EPYC)."]}}